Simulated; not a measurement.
{"formula": "KSr3Cu4Cl12", "space_group": "R32", "property": "Bader charges", "method": {"name": "r²SCAN+U+rVV10 (U = 3 eV on Cu), with Bader's analysis of the density", "program": "our DFT code", "known_error": "In our tests on over 100 crystals, our DFT code's and VASP's mean charges of an element differed by 0.01 e in the median, and by about 0.3 e at most, in perchlorates, where our DFT code's match a calculation with all the electrons."}, "notes": ["Sites are numbered by element in the order of the structure's list, and are given only where an element's atoms differ by 0.05 e or more.", "A Bader charge is not an oxidation state: in a salt it's usually smaller, and in an alloy it also counts how the atoms share the space.", "Our own script averages the atoms' charges, and gives any maximum of the density on a bond between two like atoms of a non-metal or metalloid to those atoms.", "Electrons between the atoms, as in an electride, count as an atom's unless the density has a maximum there.", "The remaining notes are on the crystal's structure and ground state.", "r²SCAN+U+rVV10 can choose the wrong magnetic order, or give one to a crystal that really has none."], "caution": "The crystal's structure or ground state is in some doubt; see the notes after the results.", "structure": {"cell": {"a": 14.281, "c": 10.32}, "sites": [["K", "3a", 0, 0, 0], ["Sr", "9d", 0.5489, 0, 0], ["Cu", "3b", 0, 0, 0.5], ["Cu", "9e", 0.4365, 0, 0.5], ["Cl", "9e", 0.5959, 0, 0.5], ["Cl", "9e", 0.8457, 0, 0.5], ["Cl", "18f", 0.0305, 0.1969, 0.179]], "relaxed_in": "r²SCAN+U+rVV10 (U = 3 eV on Cu)", "starting_structure": "a calculated one from the Alexandria database"}, "values": {"mean_charges_e": {"K": 0.89, "Sr": 1.63, "Cu": 0.72, "Cl": -0.72}, "charges_of_unlike_sites_e": {"Cu1": 0.66, "Cu2": 0.74}, "mean_basin_volumes_Å3": {"K": 23.0, "Sr": 19.1, "Cu": 18.8, "Cl": 35.9}}, "ground_state": {"method": "r²SCAN+U+rVV10", "program": "our DFT code", "energy_above_hull_meV_per_atom": 131, "magnetic_order": "ferromagnetic", "kind_of_order_is_decided_in_this_method": false}, "notes_on_the_results": {"notes": ["The basins leave out 4% of the cell, where the density is under 0.001 electrons per bohr³.", "The remaining notes are on the crystal's structure and ground state.", "The magnetic order is undecided, since the lowest states are too close to rank with confidence.", "The ground state's Fermi level lies less than 0.1 eV below a gap of about 3.5 eV, with 1 hole between them for every 20 atoms. A functional without exact exchange, or a high symmetry, can spread out a carrier that the real crystal traps.", "The crystal comes out as a metal with its U, which suits insulators: a U favours moments, and an order of charges or orbitals that would open a gap can be missed."]}, "run_times": {"this_property": ["Our DFT code, r²SCAN+U+rVV10 single point with Bader charges (20 atoms, 6×6×6 k-mesh, spin-polarised): 88 s on 16 vCPUs (AMD EPYC)."]}}